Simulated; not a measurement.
{"material": "amorphous Hf₃₈Zr₂₉La₂₁Mg₁₂ oxide", "nominal_atomic_percent": {"Hf": 13.69, "La": 7.57, "Mg": 4.32, "O": 63.96, "Zr": 10.45}, "how_its_cells_were_made": "The learned potential PET-MAD-S 1.6 cooled 6 melts of about 101 atoms (starting temperature 4200 to 4500 K) at 93 to 290 K/ps, with its pressure corrected to DFT's, to 45% of their starting temperature, and then to 300 K in a few ps. VASP, in r²SCAN+rVV10 without spin, then relaxed each glass's atoms and volume at 0 K. Springs kept the hot anions from pairing. So fast a quench leaves more disorder than a real glass has, and the composition may really crystallise or unmix.", "cell": "Number 1 of 6. One cell's values scatter about the glass's.", "atoms_in_the_cell": {"Hf": 14, "La": 8, "Mg": 4, "O": 64, "Zr": 10}, "structure": {"method": "A learned potential's quench, last relaxed in r²SCAN+rVV10 by our DFT code.", "cubic_cell_side_angstrom": 10.939, "positions_angstrom": {"Hf": [[3.08, 1.94, 5.46], [9.38, 2.1, 7.99], [8.8, 4.97, 9.75], [3.29, 7.24, 1.63], [3.7, 1.93, 8.71], [4.48, 10.18, 6.87], [0.49, 1.96, 10.55], [7.96, 10.41, 5.66], [10.26, 8.62, 2.9], [0.4, 0.15, 4.98], [2.9, 8.53, 4.71], [8.16, 4.73, 6.51], [3.17, 7.37, 7.9], [0.64, 5.14, 1.45]], "La": [[8.92, 10.36, 10.35], [8.81, 1.09, 2.57], [6.32, 7.26, 4.54], [5.23, 10.62, 2.79], [7.12, 7.69, 8.26], [10.39, 7.54, 6.23], [3.28, 2.81, 1.95], [1.23, 4.35, 8.0]], "Mg": [[3.93, 5.02, 10.4], [5.0, 4.5, 7.36], [6.46, 1.59, 7.42], [4.97, 9.7, 10.01]], "O": [[1.44, 5.03, 5.67], [10.43, 4.25, 2.95], [4.97, 6.13, 0.85], [7.37, 6.16, 2.08], [9.19, 9.5, 1.51], [7.47, 6.4, 10.28], [7.37, 3.21, 2.77], [3.85, 5.6, 8.56], [6.47, 5.85, 7.0], [7.27, 5.11, 4.6], [3.15, 9.1, 2.74], [9.55, 10.04, 4.36], [2.99, 3.1, 7.22], [5.45, 2.96, 8.59], [1.19, 6.71, 8.14], [8.93, 7.54, 4.01], [9.06, 0.76, 6.55], [1.34, 0.06, 10.61], [0.21, 9.89, 6.67], [2.24, 5.52, 2.59], [6.81, 0.82, 0.99], [9.74, 5.34, 5.23], [6.51, 10.48, 7.12], [4.92, 4.3, 2.98], [6.44, 8.6, 2.62], [4.66, 1.25, 6.61], [3.45, 6.77, 5.93], [4.54, 4.04, 5.47], [7.04, 0.56, 4.23], [3.42, 0.6, 1.54], [10.36, 1.77, 4.11], [8.09, 8.43, 6.27], [6.88, 9.06, 10.3], [1.39, 8.24, 1.06], [7.68, 3.72, 0.08], [10.75, 0.83, 8.79], [10.1, 3.46, 6.69], [7.16, 2.93, 6.1], [2.22, 3.24, 4.07], [0.92, 8.21, 4.39], [4.96, 3.44, 0.3], [2.52, 10.89, 4.91], [2.31, 8.63, 9.38], [8.08, 3.74, 8.34], [2.27, 6.0, 0.1], [4.88, 9.3, 5.09], [0.57, 10.51, 2.84], [1.04, 3.2, 1.12], [2.87, 0.2, 8.06], [4.81, 8.64, 8.27], [4.53, 1.79, 3.87], [7.79, 1.25, 9.04], [1.09, 1.83, 5.96], [2.34, 2.86, 9.81], [10.58, 5.72, 10.58], [4.01, 6.96, 3.58], [10.41, 3.34, 9.42], [10.52, 8.85, 9.33], [2.68, 9.0, 6.73], [10.37, 6.68, 2.13], [4.99, 0.67, 9.73], [9.09, 6.09, 7.94], [4.52, 8.59, 0.59], [9.8, 1.29, 0.5]], "Zr": [[3.15, 5.2, 4.53], [8.97, 5.63, 3.34], [0.78, 7.44, 10.11], [1.93, 10.23, 1.46], [6.33, 4.51, 1.51], [1.14, 10.17, 8.43], [0.17, 3.53, 4.84], [6.46, 2.05, 10.41], [6.46, 7.69, 0.84], [6.1, 3.06, 4.37]]}}, "density": {"method": "The volume that VASP's r²SCAN+rVV10 gave after the learned potential's quench.", "known_error": "It was 4% from the measured density (root mean square) in 45 oxide glasses and dense films.", "g_per_cm3": 7.16}, "thermal_conductivity": {"method": "Calculated by the harmonic theory of Allen and Feldman, in r²SCAN+rVV10 without spin, by our plane-wave PAW DFT code. That relaxed the cell's atoms again at its volume, to 0.003 eV/Å, and found its force constants by perturbation theory, at 500 eV and Γ. They were interpolated to 4×4×4 wavevectors, with the long-ranged forces of the Born charges. A mode's diffusivity sums its couplings to the others by the heat flux, and we gave that sum's delta function a Gaussian's standard deviation of 1.1 meV, which is four spacings of the lower half of the modes. The modes have Bose–Einstein statistics, and the structure is frozen at every temperature. Anharmonicity, the long free paths of sound waves, any electrons' heat and a film's interfaces are left out.", "known_error": "It usually reads low, and it failed its check on films. For about 55 bulk oxide glasses at room temperature, it gave a median 0.8 of the measured value, and 0.65 to 1.1 for eight in ten. About a quarter of those were measured as diffusivities, which we multiplied by our own heat capacities. For 19 oxide and nitride films the median was 0.8 too, but that range was 0.5 to 1.6, and it predicted the changes between one laboratory's films no better than assuming none. In–Zn and In–Ga–Zn oxides read 0.45 to 0.75, and no oxide of Hf or Zr could be checked. Other temperatures are nearly unchecked, and the cold values can be much lower still, as Si₃N₄'s was at 100 K.", "at_300_k_w_per_m_k": 0.813, "along_x_y_and_z_at_300_k_w_per_m_k": [0.776, 0.846, 0.818], "by_temperature_w_per_m_k": {"100 K": 0.403, "150 K": 0.562, "200 K": 0.677, "250 K": 0.757, "300 K": 0.813, "400 K": 0.881, "500 K": 0.918, "600 K": 0.94}}, "dielectric_response": {"method": "Perturbation theory in r²SCAN+rVV10 by our DFT code, on a shifted 2×2×2 mesh, with the ions' part from the harmonic modes at Γ. One soft mode can dominate that part in a cell.", "known_error": "These weren't themselves checked against measurements. In 356 oxide cells both constants were a median 2% above those of a method in VASP, whose static constant erred by about 25% against measured oxides. That one was 1.6 to 1.8 times too high for five of nine films with much La or Zr, and only 0.4 to 0.6 of the four highest measured constants, those of Nb₂O₅, SrTa₂O₆, LaLuO₃ and a bismuth borate.", "electronic_dielectric_constant": 4.32, "static_dielectric_constant": 21.2, "mean_born_charges_e": {"Hf": 4.87, "La": 4.24, "Mg": 2.2, "O": -2.51, "Zr": 4.95}}, "notes_on_the_results": {"remarks": ["1 of the 6 melts showed Bragg peaks at first, and ended amorphous only when cooled again, faster."]}, "run_times": ["r²SCAN+rVV10 relaxation, perturbation theory with a field and Allen–Feldman sums in our DFT code (100 atoms): 727 s on 16 vCPUs (AMD EPYC)."]}